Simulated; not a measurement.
{"material": "Cr(110) on GaPO₄(01−12) (berlinite structure)", "family": "metal films on oxides and halides", "design": {"metal": "Cr(110)", "substrate": "GaPO4(01-12)"}, "interface": "Cr(110) on GaPO₄(01−12) (berlinite structure)", "metal_structure": "bcc", "model": "A clean film on a clean face, at 0 K. It is strained to a common cell with at least six of its atoms to a layer, and never to a smaller one or a multiple of that, even where the two lattices match, so it usually meets the face at many different sites. The work of adhesion is the work to part them, or twice the metal's surface energy if that is less. The contact angle follows from it by the Young–Dupré equation.", "method": "r²SCAN+rVV10 with PAW at 450 eV, in our DFT code. The learned potential PET-MAD searched for the face's reconstruction and the film's placing, and DFT relaxed the lowest that it found, with the ceramic's lower half held and the film's outer layers rigid. There is no dipole correction. Each material's crystal and surface energy, and an insulator's band edges, were calculated once beforehand, and aren't among this design's timed runs.", "check_against_measurements": {"summary": "The work of adhesion was compared with published wetting, mostly read at second hand (Harding 1970, Ogino 1973, Li 1992, Gladkikh 2015, and others). Nearly all is of liquid drops, whose works were divided by 0.78, the median ratio of the liquids' measured tensions to the calculated surface energies. On 46 pairs, changes were 0.73 J/m² off, against 0.84 for predicting none, but changes of substrate alone were no better than predicting none, and Fe, Co and Ni on silica came out about 1 J/m² too low. So the least change is supported only for a change of metal. A single contact angle, fitted to all pairs, does better, at 0.60. Pairs that reacted in the laboratory were left out, though some are allowed here, such as Ti on MgO. The angle was not scored, and the height and the barrier are unchecked. Three pairs that were found later, on Y₂O₃ and BaTiO₃, were missed by 0.4 to 0.6 J/m², and leave those figures nearly as they are. Only 16 of the listed crystals were compared, so the rest are unchecked, as are films of Sb, Bi and compounds.", "properties": {"work of adhesion": {"bar": "missed, with an error in a change of 0.73 J/m² where at most 0.45 was allowed, and 73% of signs right where 80% were needed", "least_change_taken_as_resolved": "0.8 J/m²"}}, "failed": {"a work of adhesion's change between two substrates": "an error in a change of 0.68 J/m², against a bar of 0.45 and 0.60 for predicting no change"}}, "known_limit": "The work to part is the strained film's, while the metal's surface energy is the unstrained one. The contact angle, the cap on the work of adhesion and any interface energy therefore mix the two, and may be biased where the strain changes the film's area by over 5%, as it does in this cell. The size of that bias wasn't calculated.", "warnings": ["This method makes chromium far too magnetic, with 2.4 to 2.8 μB inside test films and a lattice constant of 2.945 Å in our DFT code, and 2.7 μB and 2.950 Å for the crystal in VASP, against a measured 0.62 μB and 2.884 Å (as quoted by Harris-Lee et al. 2021, arXiv:2103.02532). Held nonmagnetic, in cells of other strains, its surface energy was a quarter higher, and its work to part about 0.1 J/m² higher on three oxides and 1.0 higher on one nitride. So its values needn't be real chromium's.", "The pair was screened for reactions by a potential with no spin, which can miss this metal's."], "work_of_adhesion_J_per_m2": 2.12, "work_to_part_J_per_m2": 2.12, "work_to_part_before_sides_relax_J_per_m2": 3.97, "work_to_part_by_PET_MAD_J_per_m2": 1.82, "given_back_as_sides_relax_J_per_m2": {"film": 0.13, "ceramic": 1.72}, "contact_angle_degrees": 109, "metal_surface_energy_J_per_m2": 3.13, "ceramic_surface_energy_mean_of_both_faces_J_per_m2": 1.03, "first_layer_above_highest_ceramic_atom_angstrom": 1.28, "first_layer_to_nearest_ceramic_atom": {"Cr–O": {"least_angstrom": 1.97, "mean_angstrom": 2.5, "film_atoms": 12, "film_atoms_near_the_least": 7, "near_means_within_angstrom": 0.35}, "Cr–Ga": {"least_angstrom": 2.59, "mean_angstrom": 3.24, "film_atoms": 12, "film_atoms_near_the_least": 4, "near_means_within_angstrom": 0.35}, "Cr–P": {"least_angstrom": 3.06, "mean_angstrom": 3.51, "film_atoms": 12, "film_atoms_near_the_least": 7, "near_means_within_angstrom": 0.35}}, "in_the_top_angstrom_of_a_cell_of_the_bare_face": "5 O", "area_angstrom2": 67.1, "film_principal_strains": [-0.0396, -0.0502], "angle_as_laid_between_film_shortest_in_plane_bond_and_face_shortest_repeat_degrees": 0.0, "k_mesh": [5, 2, 1], "electron_barrier_with_HSE06_edges_eV": 2.65, "ceramic_HSE06_gap_on_its_mesh_eV": 6.73, "barrier_range_over_the_middle_atoms_eV": 1.07, "barrier_definition": "The bulk's HSE06 conduction edge, lined up on the electrostatic potential at the slab's middle atoms, less the slab's r²SCAN+rVV10 Fermi level. The range is the span of those atoms' line-ups. That span is between single sites of a thin, relaxed slab, and isn't the mean's error. In 173 test designs the innermost atoms alone moved the mean by at most about 0.25 eV.", "bulk_HSE06_and_r2SCAN_edges_seconds_on_16_CPUs": 39, "crystals": ["GaPO₄ is indexed in P3121, with a = 4.845 Å, c = 11.027 Å, as DFT relaxed it. It started from the Crystallography Open Database's entry 1518035, which PET-MAD relaxed first."], "structure_relaxed_by_PET_MAD": {"cell_angstrom": [[4.845, 0.0, 0.0], [0.0, 13.857, 0.0], [0.0, 0.0, 27.662]], "elements": ["O", "O", "O", "O", "Ga", "P", "O", "O", "Ga", "P", "O", "O", "P", "Ga", "O", "O", "O", "O", "O", "O", "O", "O", "Ga", "P", "O", "O", "Ga", "P", "O", "O", "P", "Ga", "O", "O", "O", "O", "O", "O", "O", "O", "Ga", "P", "O", "O", "Ga", "P", "O", "O", "P", "Ga", "O", "O", "O", "O", "Cr", "Cr", "Cr", "Cr", "Cr", "Cr", "Cr", "Cr", "Cr", "Cr", "Cr", "Cr", "Cr", "Cr", "Cr", "Cr", "Cr", "Cr", "Cr", "Cr", "Cr", "Cr", "Cr", "Cr", "Cr", "Cr", "Cr", "Cr", "Cr", "Cr", "Cr", "Cr", "Cr", "Cr", "Cr", "Cr", "Cr", "Cr", "Cr", "Cr", "Cr", "Cr", "Cr", "Cr", "Cr", "Cr", "Cr", "Cr"], "positions_angstrom": [[3.423, 12.635, 5.5], [2.491, 5.379, 5.709], [3.351, 7.735, 6.13], [0.711, 1.066, 6.092], [3.597, 4.092, 6.609], [2.58, 11.627, 6.325], [2.189, 10.275, 5.687], [2.703, 2.506, 6.592], [4.74, 13.369, 6.599], [2.809, 6.449, 6.788], [3.576, 11.097, 7.419], [0.46, 3.511, 6.568], [1.225, 2.236, 6.932], [3.256, 9.304, 7.031], [1.346, 12.3, 6.93], [3.885, 5.675, 7.597], [1.622, 6.862, 7.692], [3.688, 13.845, 8.04], [1.105, 1.915, 8.437], [3.729, 8.66, 8.71], [0.649, 10.251, 9.437], [3.189, 3.619, 9.442], [1.326, 6.473, 9.5], [3.752, 13.405, 9.506], [3.016, 12.082, 9.761], [0.376, 4.962, 9.894], [2.193, 2.157, 9.899], [4.608, 9.086, 9.899], [0.376, 13.209, 9.904], [2.959, 6.037, 10.233], [3.77, 4.737, 10.369], [1.33, 11.709, 10.272], [3.146, 0.667, 10.362], [0.626, 7.913, 10.376], [3.7, 9.556, 11.048], [1.095, 2.443, 11.35], [3.698, 4.258, 11.836], [1.359, 11.129, 12.053], [3.047, 12.712, 12.982], [0.689, 5.999, 12.761], [3.745, 8.939, 12.736], [1.276, 1.974, 12.79], [0.477, 0.696, 13.061], [2.794, 7.381, 12.759], [-0.495, 4.628, 13.552], [2.168, 11.52, 13.278], [2.755, 1.741, 13.081], [0.63, 8.557, 13.135], [1.372, 7.222, 13.287], [3.693, 0.374, 13.933], [0.795, 3.133, 13.749], [3.074, 10.311, 13.774], [1.189, 11.695, 14.481], [1.513, 7.106, 14.858], [4.136, 5.445, 16.083], [5.864, 3.288, 15.823], [7.59, 7.914, 16.174], [4.109, 12.627, 16.146], [5.644, 10.321, 16.075], [7.394, 14.866, 16.194], [6.524, 5.519, 16.048], [3.335, 3.313, 16.047], [4.926, 7.857, 16.125], [6.697, 12.636, 16.11], [3.483, 10.224, 16.017], [4.996, 14.849, 16.183], [5.781, 6.744, 18.046], [7.382, 4.424, 18.054], [4.21, 9.078, 18.099], [5.812, 13.683, 18.078], [7.424, 11.367, 18.036], [4.226, 16.017, 18.039], [4.98, 4.438, 18.034], [6.617, 16.018, 18.082], [3.363, 6.758, 18.066], [5.0, 11.362, 18.037], [6.632, 9.087, 18.015], [3.394, 13.691, 18.104], [4.19, 5.6, 20.079], [5.805, 3.29, 20.079], [7.42, 7.909, 20.079], [4.19, 12.528, 20.079], [5.805, 10.219, 20.079], [7.42, 14.838, 20.079], [6.613, 5.6, 20.079], [3.383, 3.29, 20.079], [4.998, 7.909, 20.079], [6.613, 12.528, 20.079], [3.383, 10.219, 20.079], [4.998, 14.838, 20.079], [5.805, 6.755, 22.162], [7.42, 4.445, 22.162], [4.19, 9.064, 22.162], [5.805, 13.683, 22.162], [7.42, 11.374, 22.162], [4.19, 15.993, 22.162], [4.998, 4.445, 22.162], [6.613, 15.992, 22.162], [3.383, 6.755, 22.162], [4.998, 11.374, 22.162], [6.613, 9.064, 22.162], [3.383, 13.683, 22.162]]}, "structure_relaxed_by_DFT": {"cell_angstrom": [[4.845, 0.0, 0.0], [0.0, 13.857, 0.0], [0.0, 0.0, 27.662]], "elements": ["O", "O", "O", "O", "Ga", "P", "O", "O", "Ga", "P", "O", "O", "P", "Ga", "O", "O", "O", "O", "O", "O", "O", "O", "Ga", "P", "O", "O", "Ga", "P", "O", "O", "P", "Ga", "O", "O", "O", "O", "O", "O", "O", "O", "Ga", "P", "O", "O", "Ga", "P", "O", "O", "P", "Ga", "O", "O", "O", "O", "Cr", "Cr", "Cr", "Cr", "Cr", "Cr", "Cr", "Cr", "Cr", "Cr", "Cr", "Cr", "Cr", "Cr", "Cr", "Cr", "Cr", "Cr", "Cr", "Cr", "Cr", "Cr", "Cr", "Cr", "Cr", "Cr", "Cr", "Cr", "Cr", "Cr", "Cr", "Cr", "Cr", "Cr", "Cr", "Cr", "Cr", "Cr", "Cr", "Cr", "Cr", "Cr", "Cr", "Cr", "Cr", "Cr", "Cr", "Cr"], "positions_angstrom": [[3.423, 12.635, 5.5], [2.491, 5.379, 5.709], [3.351, 7.735, 6.13], [0.711, 1.066, 6.092], [3.597, 4.092, 6.609], [2.58, 11.627, 6.325], [2.189, 10.275, 5.687], [2.703, 2.506, 6.592], [4.74, 13.369, 6.599], [2.809, 6.449, 6.788], [3.576, 11.097, 7.419], [0.46, 3.511, 6.568], [1.225, 2.236, 6.932], [3.256, 9.304, 7.031], [1.346, 12.3, 6.93], [3.885, 5.675, 7.597], [1.622, 6.862, 7.692], [3.688, 13.845, 8.04], [1.105, 1.915, 8.437], [3.729, 8.66, 8.71], [0.649, 10.251, 9.437], [3.189, 3.619, 9.442], [1.326, 6.473, 9.5], [3.752, 13.405, 9.506], [3.016, 12.082, 9.761], [0.376, 4.962, 9.894], [2.193, 2.157, 9.899], [4.608, 9.086, 9.899], [0.376, 13.209, 9.904], [2.968, 6.05, 10.198], [3.766, 4.744, 10.366], [1.33, 11.707, 10.295], [3.147, 0.671, 10.349], [0.638, 7.916, 10.359], [3.702, 9.545, 11.047], [1.061, 2.441, 11.306], [3.666, 4.273, 11.822], [1.352, 11.127, 12.059], [3.041, 12.715, 12.992], [0.726, 5.988, 12.723], [3.767, 8.937, 12.749], [1.248, 1.951, 12.745], [0.454, 0.668, 13.001], [2.82, 7.376, 12.742], [-0.511, 4.664, 13.542], [2.161, 11.526, 13.287], [2.732, 1.741, 13.021], [0.658, 8.551, 13.1], [1.395, 7.214, 13.261], [3.678, 0.409, 13.939], [0.746, 3.101, 13.703], [3.082, 10.317, 13.776], [1.17, 11.666, 14.483], [1.523, 7.082, 14.83], [4.116, 5.502, 16.093], [5.794, 3.239, 15.752], [7.502, 7.926, 16.204], [4.18, 12.551, 16.198], [5.75, 10.24, 16.107], [7.446, 14.811, 16.231], [6.512, 5.556, 16.145], [3.338, 3.266, 16.083], [4.977, 7.833, 16.164], [6.677, 12.57, 16.144], [3.378, 10.19, 15.952], [5.044, 14.851, 16.204], [5.794, 6.728, 18.264], [7.403, 4.415, 18.235], [4.203, 9.059, 18.248], [5.821, 13.681, 18.282], [7.426, 11.359, 18.239], [4.215, 16.002, 18.248], [4.995, 4.415, 18.234], [6.621, 15.997, 18.258], [3.376, 6.741, 18.258], [5.0, 11.357, 18.243], [6.628, 9.063, 18.234], [3.39, 13.672, 18.281], [4.195, 5.591, 20.376], [5.81, 3.282, 20.376], [7.425, 7.901, 20.376], [4.195, 12.52, 20.376], [5.81, 10.21, 20.376], [7.425, 14.829, 20.376], [6.618, 5.591, 20.376], [3.388, 3.282, 20.376], [5.003, 7.901, 20.376], [6.618, 12.52, 20.376], [3.388, 10.21, 20.376], [5.003, 14.829, 20.376], [5.81, 6.746, 22.459], [7.425, 4.437, 22.459], [4.195, 9.056, 22.459], [5.81, 13.674, 22.459], [7.425, 11.365, 22.459], [4.195, 15.984, 22.459], [5.003, 4.437, 22.459], [6.618, 15.984, 22.459], [3.388, 6.746, 22.459], [5.003, 11.365, 22.459], [6.618, 9.056, 22.459], [3.388, 13.674, 22.459]]}, "notes_on_the_results": {"warnings": ["The ceramic's top, from which the height is taken, is at its highest O, and 0.47 Å above the bare face's. Of the atoms in its outer 1 Å, 2 of 5 O have risen by 0.39 to 0.47 Å, 2 of 2 Ga have risen by 0.56 to 0.81 Å and 1 of 5 O has sunk by 0.73 Å. The rest have kept their heights within 0.1 Å.", "The ceramic itself would cleave for less than the work of adhesion, at 2.06 J/m²."]}, "run_times": ["search of a film's placings with PET-MAD (102 atoms): 153 s on 16 vCPUs (AMD EPYC).", "r²SCAN+rVV10 relaxation of a slab in our DFT code (102 atoms): 703 s on 60 vCPUs (AMD EPYC).", "r²SCAN+rVV10 relaxation of a slab in our DFT code, 6 runs (48 to 54 atoms): 67 to 613 s each on 16 vCPUs (AMD EPYC, Intel Xeon).", "r²SCAN+rVV10 levels of a slab in our DFT code (102 atoms): 61 s on 60 vCPUs (AMD EPYC)."]}